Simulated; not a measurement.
{"formula": "Cs2CoBr2F2", "space_group": "C2/m", "property": "refractive index and optical absorption", "method": {"name": "r²SCAN+U+rVV10 by independent particles, moved to HSE06's gap, without excitons, local fields, phonons or spin–orbit coupling", "program": "dft", "known_error": "We have no test on magnets, and in our tests on 54 other crystals with direct gaps over 1.2 eV, it missed the refractive index measured below the gap by 3% on average."}, "notes": ["In a magnet one shift for all transitions is crude, and those within an ion's own shell, which colour many such crystals, are missing.", "The onsets share the error of HSE06's gap. In our tests on 44 magnetic insulators of 3d metals, HSE06 missed the measured gap, mostly an edge of absorption, by 0.7 eV on average, and was usually too wide.", "Coordinates of k are in the reciprocal axes of the conventional cell.", "The remaining notes are on the crystal's structure and ground state.", "In our tests on five chlorides and bromides, the gap in r²SCAN with a U was up to 1.5 eV too narrow. We have tested no fluoride, whose gap may be several eV too narrow.", "r²SCAN+U+rVV10 can choose the wrong magnetic order, or give one to a crystal that really has none."], "caution": "The crystal's structure or ground state is in some doubt; see the notes after the results.", "values": {"refractive_index_at_long_wavelengths": 1.7, "electronic_permittivity": 2.88, "refractive_index_at_589_nm": 1.72, "refractive_index_at_589_nm_by_polarisation": {"at 17° from a": 1.68, "at 13° from c": 1.73, "along b": 1.75}, "birefringence_at_long_wavelengths": 0.061, "birefringence_at_589_nm": 0.069, "abbe_number": 43, "onset_of_direct_absorption_at_1_per_μm_eV": 5.26, "onset_above_band_gap_eV": 0.54, "onset_of_direct_absorption_at_10_per_μm_eV": 5.88, "direct_absorption_at_589_nm_per_μm": 0, "efficiency_of_an_ideal_solar_cell_0.5_μm_thick_by_direct_absorption_percent": 0.0}, "structure": {"cell": {"a": 13.491, "b": 4.124, "c": 7.806, "beta": 119.9}, "sites": [["Cs", "4i", 0.1826, 0, 0.7145], ["Co", "2a", 0, 0, 0], ["Br", "4i", 0.4606, 0, 0.7399], ["F", "4i", 0.1567, 0, 0.0647]], "relaxed_in": "r²SCAN+U+rVV10 (U = 2.3 eV on Co)", "starting_structure": "a calculated one from the Alexandria database"}, "ground_state": {"method": "r²SCAN+U+rVV10", "program": "dft", "energy_above_hull_meV_per_atom": 72, "magnetic_order": "ferromagnetic", "kind_of_order_is_decided_in_this_method": false}, "notes_on_the_results": {"notes": ["Every transition is moved up by 1.14 eV, which makes the least direct gap 4.72 eV, as in HSE06. That is also its band gap.", "The transition across r²SCAN+U+rVV10's least direct gap, at a point near k = (0, 0.46, 0), is forbidden or nearly so: its Kane energy 2|p|²/m is under 0.01 eV. The first transition at that point whose mean Kane energy is 1 eV or more lies 2.16 eV higher.", "Direct absorption that is under 1 per μm, but can still matter in a thick piece, begins at the least direct gap of 4.72 eV.", "Some polarisation reaches 1 per μm at 5.25 eV, and at 5.52 eV all of them do, a spread of 0.27 eV. The first polarisation lies along b and the last at 16° from c, 90° apart.", "Up to 12 eV, the mean ε₂, smoothed by 0.1 eV, has peaks of 1.6 at 6.1 eV, 1.3 at 6.9 eV, 3.5 at 8.7 eV and 3.1 at 10.6 eV.", "The remaining notes are on the crystal's structure and ground state.", "The magnetic order is undecided, since the lowest states are too close to rank with confidence."]}, "run_times": {"this_property": ["HSE06 single point with band energies (7 atoms, 36 k-points, bands at 7 k-points, spin-polarised): 34 s on 16 vCPUs (Intel Xeon).", "r²SCAN+U+rVV10 single point with independent-particle optics (7 atoms, 240 k-points, 120-point k-mesh for the optics, 73 bands, k·p interpolation between the k-points, spin-polarised): 49 s on 16 vCPUs (Intel Xeon).", "r²SCAN+U+rVV10 single point with independent-particle optics (7 atoms, 240 k-points, 1 k-point for the optics, 23 empty bands, spin-polarised): 43 s on 16 vCPUs (Intel Xeon).", "Together these used 34 vCPU-minutes."]}}